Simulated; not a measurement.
{"formula": "CoNi4Ir", "space_group": "P-1", "property": "Mössbauer parameters", "of": {"nucleus": "193Ir"}, "method": {"name": "r²SCAN", "program": "dft", "known_error": "These runs use the DFT code's usual PAW data, as the ground state did."}, "notes": ["The hyperfine field rests on the calculated magnetic order, leaves out its orbital and dipolar parts, which can be as large, and isn't given as a value. It has hardly been tested at this nucleus, and may be several times off.", "Spin–orbit coupling is left out, which can move the gradients at and beside Ir. In our tests it moved some heavy elements' by next to nothing, and Bi's in Bi₂Se₃ by over half.", "The gradients are those of the magnetic state, whose order, uneven filling of the orbitals or slight distortion can give a site a gradient or an asymmetry that the structure's symmetry forbids.", "The remaining notes are on the crystal's structure and ground state.", "r²SCAN puts the magnetic metals Cr, Fe and Co too low in energy beside many of their compounds, so one that has been made can seem unstable, most of all where that element is among its competing phases.", "The magnetic orders were compared without spin–orbit coupling, which is strong on Ir, and can change which is lowest.", "r²SCAN can give a metal moments that are too large, or that the real one lacks, and can choose the wrong order."], "values": {"sites": {"Ir": {"isomer_shift_mm_per_s": 0.91, "quadrupole_splitting_mm_per_s": 0.17, "Vzz_1e21_V_per_m2": 1.09, "asymmetry": 0.29, "Vzz_axis": "at 34° to its shortest bond (to Ni)", "contact_hyperfine_field_T": null}}}, "structure": {"cell": {"a": 5.027, "b": 5.06, "c": 6.324, "alpha": 78.68, "beta": 78.64, "gamma": 60.3}, "sites": [["Co", "2i", 0.1356, 0.1414, 0.1721], ["Ni", "2i", 0.1388, 0.6328, 0.1663], ["Ni", "2i", 0.2461, 0.2524, 0.5002], ["Ni", "2i", 0.2481, 0.7522, 0.4958], ["Ni", "2i", 0.3544, 0.3683, 0.8327], ["Ir", "2i", 0.3598, 0.8657, 0.8304]], "relaxed_in": "r²SCAN", "starting_structure": "a calculated one from the Alexandria database"}, "ground_state": {"method": "r²SCAN", "program": "dft", "energy_above_hull_meV_per_atom": 17, "magnetic_order": "ferromagnetic"}, "notes_on_the_results": {"notes": ["The parameters are for atoms at rest. Velocities are for the γ ray of 73 keV. The splitting has the sign of eQVzz, for the ground level's tabulated quadrupole moment Q of +751 mb (Stone, IAEA, INDC(NDS)-0833, 2021).", "At Ir, a coarser mesh of k-points changes the quadrupole splitting by 0.04 mm/s.", "At Ir the calculation gives a contact hyperfine field of −70.1 T, counted as positive along the crystal's net spin moment.", "By Löwdin's projections in the DFT code, Ir's d orbitals hold 8.12 electrons, and dxy + dx²−y² − (dxz + dyz)/2 − dz² is 0.00, with z along the axis of Vzz. These counts move charge from anions to cations, so they compare only between sites with like neighbours, and to about 0.03 electron. A positive imbalance makes Vzz more positive, but uneven p orbitals, which aren't counted, often outweigh it.", "The isomer shift is against Ir metal, from the density at the nucleus by a straight line that is fitted to the measured shifts of 7 sites. So few sites make the known error itself unsure, and five of them are complex ions, which we calculated in salts of our own choice."]}, "run_times": {"this_property": ["r²SCAN single point with electric field gradients (12 atoms, 1,430 k-points, spin-polarised): 3.9 min on 16 vCPUs (Intel Xeon).", "r²SCAN single point with electric field gradients on a coarser k-mesh as a check (12 atoms, 700 k-points, spin-polarised): 3.0 min on 16 vCPUs (Intel Xeon).", "r²SCAN single point (12 atoms, 700 k-points, spin-polarised): 91 s on 16 vCPUs (AMD EPYC).", "Together these used 2.3 vCPU-hours."]}}